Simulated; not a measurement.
{"material": "amorphous SiO₂/largely crystalline HfO₂ with an oxide layer of 75% Ti and 25% Nb", "family": "dipole layers between amorphous silica and largely crystalline hafnia", "design": {"dopant": "Ti", "codopant": "Nb", "share": 25}, "added_cations_1e14_per_cm2": {"Nb": 1.81, "Ti": 5.44}, "method": "Learned potentials made this structure. NEP89 quenched the two films, and PET-MAD relaxed them, and then, with every mass set to 25 u, melted the middle of the stack at 5000 K, held it at 3200 K for 4.5 ps, cooled it to 1400 K in 9 ps and then to 100 K, and relaxed it. r²SCAN at 500 eV (PAW, Γ point, dipole correction) then relaxed it for up to 12 steps, towards 0.12 eV/Å. Atoms tagged 0 stayed where the potentials put them, and those tagged 2 moved as one body. The undoped stacks' and crystalline oxides' values were calculated beforehand in the DFT code, with the same PAW files. A threshold shift is the vacuum step of a blank, which is the same stack with a layer of HfO₂, less this stack's.", "check_against_measurements": "This method missed its check: for six elements, differences between mean shifts were 0.32 V off, where 0.25 was allowed and predicting no change gives 0.44. That supports a large change's direction, and not its size. The other quantities are unchecked. No measured shift was compared for Nb. Measured with Ti alone, in other stacks: about +0.25 V for 1 nm of its oxide (Maeng et al., Applied Physics Letters 96, 082905, 2010).", "limits": "There is no silicon channel, gate metal or fixed charge, and the layer was put at the interface by hand. The potentials have no explicit long-range electrostatics. PET-MAD's energies favour large dipoles more than r²SCAN's do, so it probably exaggerates differences between layers. The slab's free faces can set its gap. The melt's height is fixed by an assumed volume for each oxide, which the added thickness mostly repeats.", "note": "This is one small glass. Its step scatters from glass to glass by 0.6 to 1.2 V, depending on the layer, so only the mean of many is a prediction. A state's shares are as the DFT code divides it among the atoms, and another division would give other shares.", "zero_of_the_shifts": "The blank only adds HfO₂ to HfO₂, which should shift nothing, yet its vacuum step lies 0.26 ± 0.05 V from that of the stack with no layer, for an unknown cause. So the zero of these shifts is unsure by about that much, and those from the blank were mostly more negative than the measured ones. This layer's mean shift is negative from the blank and positive from the stack with no layer, so the calculation doesn't show which way it moves a threshold.", "threshold_shift_of_all_cells_V": {"mean": -0.107, "standard_error": 0.066, "cells": 125, "mean_from_the_stack_with_no_layer": 0.155}, "r2SCAN": {"vacuum_step_hafnia_less_silica_eV": -1.703, "slab_gap_eV": 3.062, "highest_filled_state_shares": {"Si": 0.0, "O": 0.95, "Hf": 0.05, "Ti": 0.0, "Nb": 0.0}, "lowest_empty_state_shares": {"Si": 0.0, "O": 0.2, "Hf": 0.04, "Ti": 0.75, "Nb": 0.01}, "threshold_shift_V": 0.01, "largest_force_left_eV_per_angstrom": 0.051, "dopants": {"Nb": {"effective_coordination_number": 4.86, "oxygen_bond_angstrom": 1.931, "share_of_its_oxygens_on_Si": 0.18, "share_of_its_oxygens_on_Hf": 0.73}, "Ti": {"effective_coordination_number": 4.22, "oxygen_bond_angstrom": 1.856, "share_of_its_oxygens_on_Si": 0.58, "share_of_its_oxygens_on_Hf": 0.42}}, "Si_O_Si_bridges": 37, "oxygens_on_one_Si": 22, "O_O_bonds": 0}, "structure_from_the_learned_potentials": {"cell_angstrom": [10.5, 10.5, 29.0], "elements": "Si O O O O O Si O O O O O Si Si O Si O O O Si O O O Si O Si Si Si O O Si Si O Si Si Si O O O Si Si O Si O O Si O O O O O Si O Si O O O O Si O Si O Si O O O O O O O O O O O O O O O Hf Hf O O O O O Hf Hf Hf Hf O O O O O O O Hf O Hf Hf O Hf O Hf Hf O O O O O Hf O O O O O O Hf O O O Hf O O Hf Hf O Hf O O Hf O Hf Hf O Hf O O O O O O Hf Hf O O O Ti Nb O O Ti O Nb O Ti O O Ti O O Ti O O O O O Ti O", "tags": "1101111100111111100001001000011101100010000010000010101010100010111001111112221212212121112122112122222122211121121221121211111222122122111222111111111111111111111111111", "positions_angstrom": [[0.446, 1.774, 11.52], [1.93, 1.151, 11.634], [5.498, 1.942, 7.689], [5.142, 8.27, 11.803], [7.347, 10.01, 13.072], [3.567, 7.703, 9.871], [2.455, 6.66, 9.335], [9.504, 8.352, 12.325], [8.62, 5.064, 6.589], [3.021, 6.167, 7.895], [5.862, 1.716, 12.249], [8.333, 4.257, 14.45], [4.178, 8.82, 12.965], [6.563, 0.868, 13.488], [4.126, 10.407, 12.652], [8.102, 2.804, 15.135], [6.572, 4.109, 11.426], [2.45, 4.68, 5.686], [6.457, 4.384, 7.918], [3.416, 8.642, 6.15], [3.221, 0.674, 7.329], [8.016, 5.629, 9.315], [1.993, 8.897, 6.946], [6.089, 3.212, 6.867], [5.389, 3.722, 13.952], [8.752, 9.887, 7.211], [2.376, 6.126, 6.38], [6.188, 8.374, 7.701], [5.011, 3.895, 5.863], [3.956, 1.358, 9.756], [5.492, 3.351, 12.386], [1.881, 5.264, 15.139], [9.232, 0.253, 5.912], [7.134, 5.493, 10.712], [9.446, 6.729, 12.472], [0.744, 7.982, 7.473], [3.233, 3.182, 7.682], [9.786, 8.64, 7.384], [1.081, 7.497, 9.005], [7.53, 5.58, 7.705], [8.826, 3.444, 6.49], [0.48, 1.343, 7.529], [0.002, 1.269, 5.97], [3.533, 9.895, 5.12], [2.327, 5.419, 10.363], [3.462, 3.5, 6.082], [7.404, 2.807, 6.019], [4.726, 8.61, 7.083], [8.807, 0.345, 8.53], [3.287, 2.171, 5.176], [5.723, 6.215, 10.388], [3.953, 1.818, 8.231], [9.899, 0.769, 12.25], [2.821, 0.724, 5.723], [3.942, 3.19, 11.85], [9.991, 2.781, 5.563], [7.804, 1.819, 13.903], [9.069, 2.975, 8.032], [5.11, 7.697, 10.323], [6.768, 6.92, 7.283], [9.789, 1.638, 8.59], [0.836, 6.633, 6.542], [8.654, 5.709, 15.088], [7.237, 9.408, 7.037], [5.59, 0.734, 14.764], [10.416, 1.893, 10.013], [0.57, 3.292, 12.055], [3.229, 7.18, 5.469], [1.272, 0.677, 5.209], [8.047, 6.19, 11.869], [9.456, 2.086, 15.753], [6.045, 8.553, 9.301], [9.107, 5.685, 20.091], [6.685, 0.605, 18.124], [3.781, 8.968, 20.197], [10.14, 5.484, 23.831], [2.083, 5.49, 23.87], [7.652, 3.742, 22.062], [10.158, 0.121, 16.318], [0.935, 0.234, 23.451], [6.348, 2.006, 20.085], [10.178, 3.733, 21.874], [2.085, 8.983, 23.87], [8.481, 9.583, 16.069], [4.885, 5.496, 23.812], [10.34, 0.116, 19.876], [3.516, 8.988, 22.336], [7.937, 5.761, 18.456], [1.769, 8.664, 14.906], [6.303, 9.042, 19.608], [4.887, 1.995, 23.814], [1.406, 6.713, 18.699], [10.177, 7.236, 21.874], [4.926, 7.24, 21.854], [9.489, 3.032, 18.108], [1.82, 3.566, 18.235], [8.768, 5.491, 22.358], [5.819, 9.193, 16.627], [8.768, 1.991, 22.358], [0.936, 7.236, 23.453], [7.654, 7.243, 22.063], [6.176, 0.244, 23.446], [4.885, 8.993, 23.81], [2.445, 8.829, 18.503], [0.937, 3.735, 23.453], [2.397, 0.236, 22.052], [4.925, 3.739, 21.857], [1.104, 9.264, 16.958], [3.057, 4.691, 16.111], [4.621, 4.165, 18.013], [6.178, 3.742, 23.445], [1.568, 0.794, 19.113], [3.852, 10.447, 18.121], [7.325, 5.493, 23.875], [5.32, 5.709, 15.904], [2.4, 3.739, 22.055], [10.141, 8.992, 23.83], [7.61, 9.154, 17.827], [6.902, 2.908, 16.229], [2.087, 1.985, 23.87], [3.742, 5.428, 20.098], [6.178, 7.243, 23.442], [7.195, 3.818, 18.687], [2.199, 5.111, 13.562], [2.89, 5.381, 18.218], [5.175, 7.368, 19.666], [3.836, 7.314, 18.083], [3.517, 1.988, 22.338], [7.328, 1.995, 23.88], [7.65, 0.245, 22.064], [5.421, 3.879, 19.812], [7.325, 8.994, 23.876], [3.516, 5.49, 22.338], [5.201, 0.282, 19.702], [2.397, 7.238, 22.051], [8.768, 8.994, 22.357], [9.065, 9.046, 20.286], [1.756, 6.826, 15.557], [0.575, 4.432, 15.64], [4.924, 0.241, 21.857], [10.145, 1.985, 23.827], [10.176, 0.232, 21.871], [10.259, 7.337, 19.764], [4.99, 3.674, 15.939], [2.647, 8.334, 13.155], [3.258, 9.818, 15.518], [9.722, 6.39, 14.058], [2.724, 1.865, 18.263], [7.906, 2.048, 18.729], [4.032, 1.963, 16.661], [7.503, 6.909, 14.926], [3.718, 1.348, 11.552], [0.118, 9.795, 14.463], [5.904, 7.391, 15.711], [1.07, 8.949, 19.929], [1.497, 4.852, 11.901], [9.217, 0.263, 18.173], [8.998, 7.614, 18.244], [0.33, 3.134, 16.921], [1.227, 1.574, 16.722], [0.192, 6.06, 11.721], [4.64, 0.163, 16.216], [4.957, 8.173, 14.284], [6.588, 7.188, 17.745], [3.823, 2.062, 19.854], [8.947, 1.699, 20.254], [6.338, 5.744, 19.915], [9.192, 9.899, 13.138], [8.782, 5.457, 16.661]]}, "structure_after_r2SCAN": {"cell_angstrom": [10.5, 10.5, 29.0], "elements": "Si O O O O O Si O O O O O Si Si O Si O O O Si O O O Si O Si Si Si O O Si Si O Si Si Si O O O Si Si O Si O O Si O O O O O Si O Si O O O O Si O Si O Si O O O O O O O O O O O O O O O Hf Hf O O O O O Hf Hf Hf Hf O O O O O O O Hf O Hf Hf O Hf O Hf Hf O O O O O Hf O O O O O O Hf O O O Hf O O Hf Hf O Hf O O Hf O Hf Hf O Hf O O O O O O Hf Hf O O O Ti Nb O O Ti O Nb O Ti O O Ti O O Ti O O O O O Ti O", "tags": "1101111100111111100001001000011101100010000010000010101010100010111001111112221212212121112122112122222122211121121221121211111222122122111222111111111111111111111111111", "positions_angstrom": [[0.468, 2.168, 11.498], [1.961, 1.608, 11.759], [5.498, 1.942, 7.689], [5.053, 8.555, 11.784], [7.41, 10.589, 13.194], [3.573, 7.866, 9.798], [2.496, 6.777, 9.301], [9.501, 8.909, 12.163], [8.62, 5.064, 6.589], [3.021, 6.167, 7.895], [5.886, 2.175, 12.264], [8.286, 5.004, 14.486], [4.201, 9.247, 12.956], [6.643, 1.468, 13.538], [4.252, 10.825, 12.639], [8.147, 3.509, 15.107], [6.721, 4.464, 11.498], [2.45, 4.68, 5.686], [6.457, 4.384, 7.918], [3.416, 8.642, 6.15], [3.221, 0.674, 7.329], [8.02, 5.748, 9.294], [1.993, 8.897, 6.946], [6.089, 3.212, 6.867], [5.364, 4.29, 13.905], [8.752, 9.887, 7.211], [2.376, 6.126, 6.38], [6.188, 8.374, 7.701], [5.011, 3.895, 5.863], [3.938, 1.475, 9.789], [5.518, 3.805, 12.369], [1.979, 5.951, 15.045], [9.232, 0.253, 5.912], [7.19, 5.814, 10.71], [9.462, 7.288, 12.342], [0.744, 7.982, 7.473], [3.233, 3.182, 7.682], [9.786, 8.64, 7.384], [1.086, 7.542, 9.002], [7.53, 5.58, 7.705], [8.826, 3.444, 6.49], [0.48, 1.343, 7.529], [0.002, 1.269, 5.97], [3.533, 9.895, 5.12], [2.376, 5.593, 10.388], [3.462, 3.5, 6.082], [7.404, 2.807, 6.019], [4.726, 8.61, 7.083], [8.807, 0.345, 8.53], [3.287, 2.171, 5.176], [5.726, 6.445, 10.434], [3.953, 1.818, 8.231], [9.876, 1.312, 12.352], [2.821, 0.724, 5.723], [4.013, 3.602, 11.753], [9.991, 2.781, 5.563], [7.799, 2.541, 13.874], [9.069, 2.975, 8.032], [5.088, 7.913, 10.329], [6.768, 6.92, 7.283], [9.789, 1.638, 8.59], [0.836, 6.633, 6.542], [8.681, 6.468, 15.057], [7.237, 9.408, 7.037], [5.628, 1.417, 14.776], [10.473, 1.944, 9.99], [0.494, 3.734, 11.899], [3.229, 7.18, 5.469], [1.272, 0.677, 5.209], [8.076, 6.697, 11.757], [9.535, 2.83, 15.674], [6.061, 8.688, 9.284], [9.262, 6.565, 20.043], [6.76, 1.42, 18.095], [3.883, 9.772, 20.13], [10.265, 6.38, 23.774], [2.208, 6.386, 23.813], [7.776, 4.637, 22.005], [10.245, 0.904, 16.252], [1.06, 1.13, 23.394], [6.452, 2.87, 20.023], [10.302, 4.629, 21.816], [2.209, 9.879, 23.813], [8.54, 10.396, 16.049], [5.009, 6.392, 23.755], [10.438, 1.046, 19.816], [3.64, 9.884, 22.279], [8.097, 6.572, 18.426], [1.819, 9.329, 14.931], [6.403, 9.889, 19.59], [5.011, 2.891, 23.757], [1.579, 7.602, 18.695], [10.302, 8.131, 21.817], [5.051, 8.136, 21.796], [9.514, 3.922, 18.013], [1.868, 4.476, 18.116], [8.893, 6.387, 22.301], [5.89, 9.944, 16.624], [8.892, 2.887, 22.301], [1.06, 8.132, 23.396], [7.778, 8.139, 22.006], [6.301, 1.14, 23.388], [5.01, 9.889, 23.753], [2.577, 9.597, 18.428], [1.061, 4.631, 23.396], [2.522, 1.132, 21.995], [5.05, 4.635, 21.8], [1.188, 10.055, 16.933], [3.224, 5.478, 15.98], [4.583, 4.829, 18.011], [6.302, 4.638, 23.388], [1.602, 1.94, 19.211], [3.888, 11.302, 18.131], [7.45, 6.389, 23.818], [5.604, 6.339, 16.06], [2.524, 4.635, 21.998], [10.265, 9.888, 23.773], [7.726, 9.983, 17.819], [6.985, 3.556, 16.246], [2.212, 2.881, 23.813], [3.871, 6.327, 20.008], [6.302, 8.139, 23.385], [7.226, 4.68, 18.574], [2.241, 5.737, 13.467], [3.011, 6.226, 18.12], [5.306, 8.191, 19.616], [4.013, 8.115, 17.938], [3.641, 2.884, 22.281], [7.452, 2.891, 23.823], [7.774, 1.141, 22.007], [5.516, 4.736, 19.766], [7.45, 9.89, 23.819], [3.64, 6.386, 22.281], [5.304, 1.126, 19.663], [2.521, 8.134, 21.994], [8.892, 9.89, 22.299], [9.175, 9.938, 20.222], [1.772, 7.484, 15.555], [0.688, 5.092, 15.507], [5.049, 1.137, 21.8], [10.27, 2.881, 23.769], [10.3, 1.128, 21.814], [10.388, 8.248, 19.717], [5.076, 4.359, 15.896], [2.645, 8.882, 13.19], [3.341, 10.451, 15.542], [9.728, 7.044, 13.946], [2.842, 2.799, 18.276], [7.965, 2.906, 18.646], [4.066, 2.716, 16.593], [7.566, 7.707, 14.935], [3.762, 1.75, 11.568], [0.158, 10.378, 14.455], [5.968, 8.093, 15.794], [1.18, 9.899, 19.79], [1.426, 5.302, 11.884], [9.322, 1.131, 18.102], [9.144, 8.462, 18.194], [0.413, 3.911, 16.874], [1.291, 2.342, 16.724], [0.2, 6.575, 11.615], [4.674, 0.884, 16.228], [4.963, 8.684, 14.315], [6.738, 8.012, 17.776], [3.937, 2.917, 19.873], [9.03, 2.604, 20.175], [6.475, 6.579, 19.896], [9.232, 10.374, 13.153], [8.949, 6.3, 16.619]]}, "run_times": ["melt and quench of 2 cells with the learned potential PET-MAD, 64 runs (169 atoms): 2,472 to 5,498 s each on 4 vCPUs (AMD EPYC, Intel Xeon).", "r²SCAN relaxation, 127 runs (169 atoms): 113 to 826 s each on 16 vCPUs (AMD EPYC, Intel Xeon).", "HSE06 single point, 4 runs (169 atoms): 507 to 950 s each on 16 vCPUs (AMD EPYC, Intel Xeon)."]}